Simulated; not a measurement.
{"formula": "Ba4BiSbO", "space_group": "I4mm", "property": "infrared spectrum", "method": {"name": "r²SCAN+rVV10, from the harmonic vibrations at Γ and the Born charges, with the response to a field in r²SCAN", "program": "dft", "known_error": "In our tests of r²SCAN on 200 measured infrared and Raman lines of 41 crystals, half of the frequencies were within 1.6% and nine in ten within 7%, soft ones worst, but no intensity was compared with a measurement."}, "notes": ["By symmetry, the optical modes are B1, seen in Raman spectra alone; and 5A1 + 6E, seen in both Raman and infrared spectra.", "Only a few kinds of bond are examined in naming a mode's motion, so it may also stretch others.", "The lines are at their harmonic, transverse frequencies. Stability away from Γ wasn't calculated. Intensities are areas, averaged over directions and for a mole of the formula as it's written. A relative one has the largest as 100, and is null where symmetry forbids the line. Brackets give the direction of the field that is absorbed. Only the main shares of the kinetic energy are given.", "The remaining notes are on the crystal's structure and ground state.", "The ground state's two gaps alone don't show whether spin–orbit coupling has inverted the bands.", "Without spin–orbit coupling, the gap in r²SCAN+rVV10 of a compound of Pb, Bi or Po can be far wider than the real one, as it is in PbTe and Bi₂Te₃.", "With spin–orbit coupling a gap in r²SCAN+rVV10 is usually too narrow, unless the bands are inverted, so it needn't be nearer the real one than the gap without."], "caution": "Some of these results are doubtful; see the notes after them.", "structure": {"cell": {"a": 5.237, "c": 18.7}, "sites": [["Ba", "2a", 0, 0, 0], ["Ba", "2a", 0, 0, 0.3462], ["Ba", "4b", 0, 0.5, 0.1625], ["Bi", "2a", 0, 0, 0.8028], ["Sb", "2a", 0, 0, 0.5291], ["O", "2a", 0, 0, 0.1426]], "relaxed_in": "r²SCAN+rVV10", "starting_structure": "a calculated one from the Open Quantum Materials Database"}, "values": {"infrared_active_lines": 11, "strongest_line_cm-1": 209, "its_intensity_km_per_mol": 1429, "total_intensity_km_per_mol": 2929, "highest_polar_longitudinal_frequency_cm-1": 257, "lines": [{"frequency_cm-1": 48, "symmetry": "E (⊥ c)", "relative_intensity": 0, "raman_active": true, "kinetic_energy": "Ba 47%, Bi 40%"}, {"frequency_cm-1": 56, "symmetry": "E (⊥ c)", "relative_intensity": 4, "raman_active": true, "kinetic_energy": "Ba 89%"}, {"frequency_cm-1": 61, "symmetry": "B1", "relative_intensity": null, "raman_active": true, "kinetic_energy": "Ba 100%"}, {"frequency_cm-1": 70, "symmetry": "E (⊥ c)", "relative_intensity": 17, "raman_active": true, "kinetic_energy": "Ba 70%, Bi 25%"}, {"frequency_cm-1": 74, "symmetry": "A1 (∥ c)", "relative_intensity": 5, "raman_active": true, "kinetic_energy": "Ba 61%, Bi 30%"}, {"frequency_cm-1": 81, "symmetry": "A1 (∥ c)", "relative_intensity": 4, "raman_active": true, "kinetic_energy": "Ba 53%, Bi 44%"}, {"frequency_cm-1": 82, "symmetry": "E (⊥ c)", "relative_intensity": 18, "raman_active": true, "kinetic_energy": "Sb 68%, Ba 31%"}, {"frequency_cm-1": 108, "symmetry": "E (⊥ c)", "relative_intensity": 9, "raman_active": true, "kinetic_energy": "Ba 95%"}, {"frequency_cm-1": 111, "symmetry": "A1 (∥ c)", "relative_intensity": 2, "raman_active": true, "kinetic_energy": "Ba 76%, Sb 23%"}, {"frequency_cm-1": 114, "symmetry": "A1 (∥ c)", "relative_intensity": 12, "raman_active": true, "kinetic_energy": "Sb 57%, Ba 40%"}, {"frequency_cm-1": 209, "symmetry": "E (⊥ c)", "relative_intensity": 100, "raman_active": true, "kinetic_energy": "O 94%", "motion": "stretches Ba–O"}, {"frequency_cm-1": 229, "symmetry": "A1 (∥ c)", "relative_intensity": 33, "raman_active": true, "kinetic_energy": "O 91%", "motion": "stretches Ba–O"}]}, "ground_state": {"method": "r²SCAN+rVV10", "program": "dft", "energy_above_hull_meV_per_atom": 0, "magnetic_order": "none"}, "notes_on_the_results": {"notes": ["The Born charges, as means over directions and each element's atoms, are 2.55 for Ba, −3.41 for Bi, −3.61 for Sb and −3.21 for O.", "Spin–orbit coupling may invert the bands, and these values, which leave it out, could then be far off.", "The remaining notes are on the crystal's structure and ground state.", "The crystal's relaxation moved far from the starting structure."]}, "run_times": {"this_property": ["r²SCAN+rVV10 finite-difference Γ-point phonons with their ground state (7 atoms, 100 k-points): 34 s on 16 vCPUs (AMD EPYC).", "r²SCAN DFPT permittivity and Born charges with their ground state (7 atoms, 100 k-points, 600-point k-mesh for the density and further k-points of its own for the field's response): 29 s on 16 vCPUs (AMD EPYC).", "Together these used 17 vCPU-minutes."]}}